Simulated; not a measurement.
{"material": "C2/m TaTe₂(20-1) on P6₃/mmc Ru₂B₃(10-11)", "family": "joints between two conductors", "design": {"substrate": "Ru2B3", "film": "TaTe2", "fit": 1}, "method": "One abrupt interface between two stoichiometric slabs in vacuum, at 0 K, with the film strained to the substrate. Indices are on the axes of each space group's standard setting. Each crystal was relaxed beforehand in r²SCAN+rVV10 in VASP. The learned potential PET-MAD ranked its faces and endings, and with D3 chose the arrangement, and but for magnetic metals and some other magnets set the film's thinning and inner displacements and each slab's far face, which DFT holds as they are. r²SCAN+rVV10 in our DFT code (PAW, 480 eV, dipole correction) relaxed up to 6 Å on each side of the interface, and the same atoms of each slab alone, for up to three pairs of endings. The values are those of the pair with the highest work of separation less the cost of its two cuts, which is the potential's less what the bare slabs gain in DFT.", "check_against_measurements": {"summary": "The works were compared with published values for 30 pairs. The 6 pairs of solid elements, whose values rest on estimated surface energies, were 0.27 J/m² off (root mean square), but the 24 of a metal on a carbide, nitride or boride, mostly measured as liquid drops and then raised by 28% (the median by which the solid metals' calculated surface energies exceed their liquids' measured surface tensions), were 1.3 J/m² too high on average, and their differences hardly beat predicting none (1.15 against 1.26 J/m²). The work functions of 41 faces, nearly all of elements, were 0.31 eV off, and 0.11 eV too low on average. Works between other compounds, and the distance, are unchecked. About a fifth of the library was added after this comparison: most of its magnets, ordered alloys and semimetals, every crystal of over 24 atoms, and those with Pr, Nd or a noble gas.", "properties": {"work of separation": {"bar": "missed, with an error in a change of 1.18 J/m², against a bar of 0.45 and 1.44 for predicting no change", "least_change_taken_as_resolved": "1.45 J/m²"}, "contact potential": {"bar": "missed, with an error in a change of 0.41 eV, against a bar of 0.30 and 0.82 for predicting no change", "least_change_taken_as_resolved": "0.45 eV"}}}, "warnings": ["Nothing tests how far the two crystals would react in time, or whether this interface could be grown. Other faces, endings or oxygen contents can give very different values."], "caution": "Some of these results are doubtful; see the notes after them.", "substrate": {"formula": "Ru2B3", "space_group": "P6_3/mmc", "lattice_lengths_A": [2.907, 2.907, 12.76], "face": "(10-11)", "cells_in_the_ending": 1, "outer_planes_before_relaxing": "B₂, RuB at 0.5 Å, Ru₂ at 1.0 Å, RuB at 1.5 Å", "on_the_relaxed_bare_face": "each element's outermost atom lies at a depth of 0.0 Å for B and 0.4 Å for Ru", "bare_work_function_eV": 5.36}, "film": {"formula": "TaTe2", "space_group": "C2/m", "lattice_lengths_A": [14.91, 3.671, 9.456], "face": "(20-1)", "cells_in_the_ending": 1, "outer_planes_before_relaxing": "Te₂, Te at 0.6 Å, Ta₃ at 2.0 Å", "on_the_relaxed_bare_face": "each element's outermost atom lies at a depth of 0.0 Å for Te and 2.1 Å for Ta", "note": "The lattice lengths are the unstrained crystal's, and the bare levels the strained film's.", "bare_work_function_eV": 4.94}, "fit": "4 cells of TaTe₂(20-1) on 4 of Ru₂B₃(10-11), with [132] along [1-210], in 151.2 Å² and 272 atoms; the film is strained by +5.0% and +1.4% in the plane and −2.4% along its normal", "values": {"work_of_separation_J_per_m2": 1.2, "shortest_distance_across_A": 2.28, "contact_potential_eV": -0.42}, "standard_errors": {}, "definitions": {"work_of_separation_J_per_m2": "The energy to part the interface into two relaxed slabs, with the film still strained.", "shortest_distance_across_A": "The shortest distance between an atom of the substrate and one of the film.", "contact_potential_eV": "The film's work function less the substrate's, on the bare faces that join."}, "search": ["the learned potential PET-MAD, with D3's dispersion, relaxed 32 placings of 2 pairs of endings, and has a work of separation of 1.30 J/m² for this one", "Ru₂B₃ ends, before relaxing and in one cell of its face, in B₂, RuB at 0.5 Å, Ru₂ at 1.0 Å, RuB at 1.5 Å", "TaTe₂ ends, before relaxing and in one cell of its face, in Te₂, Te at 0.6 Å, Ta₃ at 2.0 Å"], "other_endings": ["in the same DFT with Ru₂B₃ ending in Ru, RuB at 0.5 Å, B₂ at 1.0 Å, B₂ at 1.6 Å (the cut goes through a plane of Ru₂, and leaves it partly filled, with Ru), which ranks 0.12 J/m² behind: contact potential +0.01 eV and work of separation 1.21 J/m², with a bare work function of 4.93 eV for Ru₂B₃ and Te–B nearest across (its joined cell's furthest atom, of Ta, moved 0.91 Å; less sure, for a slab that may have changed form)"], "bonding": "shortest distance across 2.28 Å (Te–B, the film's atom first); contacts within 1.17 times their covalent radii and 0.7 Å of both atoms' shortest: Te–B 2.6 per nm² at 2.28–2.40 Å, Te–Ru 7.3 per nm² at 2.56–3.20 Å", "structure": {"cell_A": [[11.628, 0.0, 0.0], [-4.361, 13.006, 0.0], [0.0, 0.0, 38.4]], "symbols": "B B B Ru Ru Ru Ru B B B B B B Ru Ru Ru Ru B B B B B B Ru Ru Ru Ru B B B B B B Ru Ru Ru Ru B B B B B B Ru Ru Ru Ru B B B B B B Ru Ru Ru Ru B B B B B B Ru Ru Ru Ru B B B B B B Ru Ru Ru Ru B B B B B B Ru Ru Ru Ru B B B B B B Ru Ru Ru Ru B B B B B B Ru Ru Ru Ru B B B B B B Ru Ru Ru Ru B B B B B B Ru Ru Ru Ru B B B B B B Ru Ru Ru Ru B B B B B B Ru Ru Ru Ru B B B B B B Ru Ru Ru Ru B B B B B B Ru Ru Ru Ru B B B B B B Ru Ru Ru Ru B B B B B B Ru Ru Ru Ru B B B B B B Ru Ru Ru Ru B B B Te Te Te Ta Ta Ta Te Te Te Te Te Te Ta Ta Ta Te Te Te Te Te Te Ta Ta Ta Te Te Te Te Te Te Ta Ta Ta Te Te Te Te Te Te Ta Ta Ta Te Te Te Te Te Te Ta Ta Ta Te Te Te Te Te Te Ta Ta Ta Te Te Te Te Te Te Ta Ta Ta Te Te Te", "substrate_atoms": 200, "positions_from_the_learned_potential_A": [[1.46, 7.82, 7.28], [0.0, 11.27, 7.34], [1.45, 4.88, 7.71], [0.0, 9.21, 7.66], [1.45, 2.77, 8.13], [0.0, 6.4, 8.12], [0.0, 12.88, 8.54], [0.0, 4.27, 8.46], [0.0, 10.82, 9.05], [0.0, 1.43, 8.92], [0.0, 8.1, 9.48], [1.46, 11.77, 9.66], [-0.0, 5.35, 10.03], [1.45, 9.62, 10.11], [-0.0, 3.21, 10.47], [1.45, 6.88, 10.61], [-0.0, 0.46, 11.01], [1.45, 4.74, 11.01], [1.45, 11.34, 11.44], [1.45, 1.99, 11.55], [1.46, 8.57, 11.98], [-0.0, 12.27, 12.1], [1.45, 5.83, 12.51], [0.0, 10.12, 12.52], [1.45, 3.69, 12.93], [0.0, 7.36, 13.06], [1.45, 0.94, 13.48], [0.0, 5.22, 13.49], [-0.0, 11.8, 13.88], [0.0, 2.48, 14.03], [-0.01, 9.06, 14.44], [1.46, 12.72, 14.53], [-0.0, 6.32, 14.99], [1.45, 10.59, 14.95], [0.01, 4.18, 15.4], [1.45, 7.85, 15.53], [0.0, 1.41, 15.93], [1.45, 5.74, 16.0], [1.45, 12.28, 16.31], [1.47, 2.98, 16.56], [1.41, 9.57, 16.96], [1.46, 0.18, 17.06], [1.44, 6.87, 17.52], [0.04, 11.13, 17.45], [1.47, 4.78, 17.95], [-0.03, 8.31, 17.98], [1.48, 1.77, 18.36], [-0.03, 6.23, 18.31], [1.07, 12.0, 19.06], [0.02, 3.11, 17.64], [4.36, 7.82, 7.28], [2.91, 11.27, 7.34], [4.36, 4.88, 7.71], [2.91, 9.21, 7.66], [4.36, 2.77, 8.13], [2.91, 6.4, 8.12], [2.91, 12.88, 8.54], [2.91, 4.27, 8.46], [2.91, 10.82, 9.05], [2.91, 1.43, 8.92], [2.91, 8.1, 9.48], [4.36, 11.77, 9.66], [2.91, 5.35, 10.03], [4.36, 9.62, 10.11], [2.91, 3.21, 10.47], [4.36, 6.88, 10.61], [2.91, 0.46, 11.01], [4.36, 4.74, 11.01], [4.36, 11.34, 11.44], [4.36, 1.99, 11.55], [4.36, 8.57, 11.98], [2.91, 12.27, 12.1], [4.36, 5.83, 12.51], [2.91, 10.12, 12.52], [4.36, 3.69, 12.93], [2.91, 7.36, 13.06], [4.36, 0.94, 13.48], [2.91, 5.22, 13.49], [2.91, 11.8, 13.88], [2.9, 2.49, 14.03], [2.91, 9.06, 14.44], [4.36, 12.73, 14.56], [2.91, 6.32, 14.99], [4.35, 10.59, 14.97], [2.91, 4.19, 15.45], [4.36, 7.86, 15.53], [2.9, 1.42, 15.9], [4.37, 5.76, 15.98], [4.34, 12.27, 16.35], [4.38, 2.98, 16.54], [4.36, 9.61, 17.0], [4.37, 0.17, 16.97], [4.38, 6.89, 17.51], [2.85, 11.16, 17.45], [4.38, 4.81, 17.91], [2.9, 8.35, 17.96], [4.4, 1.73, 18.24], [2.92, 6.28, 18.29], [2.41, 12.88, 18.67], [2.94, 3.11, 17.65], [7.27, 7.82, 7.28], [5.82, 11.27, 7.34], [7.27, 4.88, 7.71], [5.81, 9.21, 7.66], [7.27, 2.77, 8.13], [5.82, 6.4, 8.12], [5.82, 12.88, 8.54], [5.82, 4.27, 8.46], [5.82, 10.82, 9.05], [5.82, 1.43, 8.92], [5.82, 8.1, 9.48], [7.27, 11.77, 9.66], [5.81, 5.35, 10.03], [7.27, 9.62, 10.11], [5.81, 3.21, 10.47], [7.27, 6.88, 10.61], [5.81, 0.46, 11.01], [7.27, 4.74, 11.01], [7.27, 11.34, 11.44], [7.27, 1.99, 11.55], [7.27, 8.57, 11.98], [5.81, 12.27, 12.1], [7.27, 5.83, 12.51], [5.81, 10.12, 12.52], [7.27, 3.69, 12.93], [5.81, 7.36, 13.06], [7.27, 0.94, 13.48], [5.81, 5.22, 13.49], [5.81, 11.8, 13.89], [5.81, 2.49, 14.02], [5.82, 9.06, 14.45], [7.26, 12.71, 14.55], [5.83, 6.33, 14.99], [7.27, 10.59, 14.96], [5.82, 4.19, 15.41], [7.29, 7.86, 15.53], [5.83, 1.42, 15.9], [7.3, 5.75, 15.97], [7.26, 12.28, 16.33], [7.31, 2.98, 16.47], [7.3, 9.58, 16.98], [7.31, 0.21, 17.02], [7.37, 6.84, 17.58], [5.8, 11.14, 17.44], [7.29, 4.73, 17.8], [5.85, 8.33, 17.95], [7.26, 1.88, 18.34], [5.87, 6.25, 18.28], [5.59, 12.66, 18.78], [5.82, 3.14, 17.68], [-1.45, 7.82, 7.28], [-2.9, 11.27, 7.34], [-1.45, 4.88, 7.71], [-2.91, 9.21, 7.66], [10.17, 2.77, 8.13], [8.72, 6.4, 8.12], [-2.9, 12.88, 8.54], [8.72, 4.27, 8.46], [-2.9, 10.82, 9.05], [8.72, 1.43, 8.92], [8.72, 8.1, 9.48], [-1.45, 11.77, 9.66], [8.72, 5.35, 10.03], [-1.45, 9.62, 10.11], [8.72, 3.21, 10.47], [-1.45, 6.88, 10.61], [8.72, 0.46, 11.01], [-1.45, 4.74, 11.01], [-1.45, 11.34, 11.44], [10.17, 1.99, 11.55], [-1.45, 8.57, 11.98], [-2.91, 12.27, 12.1], [-1.45, 5.83, 12.51], [-2.91, 10.12, 12.52], [10.17, 3.69, 12.93], [8.72, 7.36, 13.06], [10.17, 0.94, 13.48], [8.72, 5.22, 13.49], [-2.91, 11.8, 13.89], [8.72, 2.48, 14.02], [-2.9, 9.06, 14.44], [-1.46, 12.71, 14.55], [8.73, 6.33, 14.98], [-1.45, 10.59, 14.96], [8.73, 4.18, 15.37], [-1.46, 7.85, 15.54], [8.72, 1.41, 15.92], [-1.47, 5.74, 15.97], [-1.44, 12.28, 16.35], [10.15, 2.95, 16.48], [-1.44, 9.59, 16.99], [10.15, 0.19, 17.03], [-1.53, 6.83, 17.59], [-2.91, 11.13, 17.4], [-1.42, 4.71, 17.79], [8.73, 8.36, 18.03], [10.19, 1.82, 18.33], [8.75, 6.21, 18.68], [-2.93, 12.62, 18.8], [8.76, 3.29, 18.48], [3.28, 4.21, 31.12], [7.01, 4.29, 31.06], [9.17, 0.99, 30.62], [3.51, 6.21, 29.25], [5.16, 3.18, 29.2], [8.69, 3.39, 29.17], [-0.61, 2.1, 27.81], [5.19, 5.3, 27.35], [7.07, 2.15, 27.31], [9.24, 1.09, 24.71], [3.01, 4.45, 24.17], [6.89, 4.39, 23.86], [9.1, 2.97, 22.68], [1.3, 2.89, 22.54], [4.68, 3.07, 22.54], [7.0, 2.36, 20.93], [-0.74, 2.26, 20.76], [4.84, 5.39, 20.85], [1.46, 0.96, 31.12], [5.19, 1.04, 31.06], [2.99, 10.74, 30.62], [1.7, 2.96, 29.25], [-1.01, 12.94, 29.2], [6.87, 0.14, 29.17], [4.85, 11.86, 27.81], [3.38, 2.05, 27.35], [0.89, 11.9, 27.31], [2.99, 10.88, 24.12], [1.28, 1.09, 24.64], [5.23, 1.03, 24.3], [7.55, 0.37, 22.71], [11.06, 0.42, 22.71], [3.05, 0.39, 22.68], [0.95, 12.03, 21.34], [4.86, 12.03, 20.98], [3.1, 2.01, 20.57], [6.91, 10.71, 31.12], [-0.98, 10.79, 31.06], [1.18, 7.49, 30.62], [7.15, 12.71, 29.25], [-2.83, 9.69, 29.2], [0.69, 9.89, 29.17], [3.03, 8.6, 27.81], [-2.8, 11.8, 27.35], [-0.92, 8.65, 27.31], [1.16, 7.59, 24.51], [6.88, 10.74, 23.78], [-1.1, 10.72, 23.8], [1.16, 9.4, 22.48], [4.74, 9.43, 22.42], [-2.91, 9.19, 22.05], [-0.66, 8.82, 20.46], [2.92, 8.8, 20.49], [-3.05, 11.94, 21.02], [5.09, 7.46, 31.12], [8.83, 7.54, 31.06], [-0.64, 4.24, 30.62], [5.33, 9.46, 29.25], [6.98, 6.44, 29.2], [-1.12, 6.64, 29.17], [1.21, 5.35, 27.81], [7.01, 8.55, 27.35], [8.89, 5.4, 27.31], [-0.64, 4.47, 24.04], [4.88, 7.6, 24.47], [8.8, 7.48, 24.14], [-0.58, 6.95, 22.47], [3.04, 6.9, 22.5], [6.58, 6.95, 22.43], [8.82, 5.78, 20.98], [1.17, 5.35, 20.94], [6.55, 8.78, 20.4]], "relaxed_positions_A": [[1.46, 7.82, 7.28], [0.0, 11.27, 7.34], [1.45, 4.88, 7.71], [0.0, 9.21, 7.66], [1.45, 2.77, 8.13], [0.0, 6.4, 8.12], [0.0, 12.88, 8.54], [0.0, 4.27, 8.46], [0.0, 10.82, 9.05], [0.0, 1.43, 8.92], [0.0, 8.1, 9.48], [1.46, 11.77, 9.66], [-0.0, 5.35, 10.03], [1.45, 9.62, 10.11], [-0.0, 3.21, 10.47], [1.45, 6.88, 10.61], [-0.0, 0.46, 11.01], [1.45, 4.74, 11.01], [1.45, 11.34, 11.44], [1.45, 1.99, 11.55], [1.46, 8.57, 11.98], [-0.0, 12.27, 12.1], [1.45, 5.83, 12.51], [0.0, 10.12, 12.52], [1.45, 3.69, 12.93], [0.0, 7.36, 13.06], [1.45, 0.94, 13.48], [0.0, 5.22, 13.49], [-0.01, 11.8, 13.89], [0.0, 2.48, 14.01], [-0.02, 9.05, 14.45], [1.46, 12.72, 14.53], [-0.01, 6.32, 14.99], [1.44, 10.59, 14.95], [0.02, 4.19, 15.4], [1.45, 7.85, 15.52], [0.01, 1.42, 15.91], [1.46, 5.73, 15.98], [1.45, 12.28, 16.3], [1.48, 2.97, 16.58], [1.42, 9.55, 16.95], [1.45, 0.2, 17.08], [1.43, 6.87, 17.51], [0.01, 11.08, 17.38], [1.46, 4.76, 17.93], [-0.03, 8.3, 17.98], [1.45, 1.79, 18.46], [-0.02, 6.22, 18.31], [0.96, 12.13, 18.92], [-0.0, 3.08, 17.59], [4.36, 7.82, 7.28], [2.91, 11.27, 7.34], [4.36, 4.88, 7.71], [2.91, 9.21, 7.66], [4.36, 2.77, 8.13], [2.91, 6.4, 8.12], [2.91, 12.88, 8.54], [2.91, 4.27, 8.46], [2.91, 10.82, 9.05], [2.91, 1.43, 8.92], [2.91, 8.1, 9.48], [4.36, 11.77, 9.66], [2.91, 5.35, 10.03], [4.36, 9.62, 10.11], [2.91, 3.21, 10.47], [4.36, 6.88, 10.61], [2.91, 0.46, 11.01], [4.36, 4.74, 11.01], [4.36, 11.34, 11.44], [4.36, 1.99, 11.55], [4.36, 8.57, 11.98], [2.91, 12.27, 12.1], [4.36, 5.83, 12.51], [2.91, 10.12, 12.52], [4.36, 3.69, 12.93], [2.91, 7.36, 13.06], [4.36, 0.94, 13.48], [2.91, 5.22, 13.49], [2.91, 11.8, 13.88], [2.9, 2.48, 14.03], [2.9, 9.06, 14.44], [4.36, 12.72, 14.55], [2.91, 6.32, 14.98], [4.34, 10.6, 14.98], [2.92, 4.19, 15.42], [4.37, 7.85, 15.53], [2.91, 1.41, 15.93], [4.37, 5.74, 15.96], [4.33, 12.28, 16.35], [4.38, 2.96, 16.56], [4.35, 9.6, 16.99], [4.38, 0.15, 17.01], [4.4, 6.88, 17.51], [2.83, 11.16, 17.44], [4.37, 4.76, 17.86], [2.9, 8.33, 17.93], [4.51, 1.69, 18.33], [2.91, 6.26, 18.26], [2.35, 12.96, 18.66], [2.96, 3.04, 17.7], [7.27, 7.82, 7.28], [5.82, 11.27, 7.34], [7.27, 4.88, 7.71], [5.81, 9.21, 7.66], [7.27, 2.77, 8.13], [5.82, 6.4, 8.12], [5.82, 12.88, 8.54], [5.82, 4.27, 8.46], [5.82, 10.82, 9.05], [5.82, 1.43, 8.92], [5.82, 8.1, 9.48], [7.27, 11.77, 9.66], [5.81, 5.35, 10.03], [7.27, 9.62, 10.11], [5.81, 3.21, 10.47], [7.27, 6.88, 10.61], [5.81, 0.46, 11.01], [7.27, 4.74, 11.01], [7.27, 11.34, 11.44], [7.27, 1.99, 11.55], [7.27, 8.57, 11.98], [5.81, 12.27, 12.1], [7.27, 5.83, 12.51], [5.81, 10.12, 12.52], [7.27, 3.69, 12.93], [5.81, 7.36, 13.06], [7.27, 0.94, 13.48], [5.81, 5.22, 13.49], [5.81, 11.8, 13.89], [5.82, 2.48, 14.01], [5.82, 9.06, 14.45], [7.27, 12.72, 14.55], [5.83, 6.33, 14.98], [7.27, 10.6, 14.97], [5.82, 4.19, 15.39], [7.29, 7.85, 15.54], [5.83, 1.42, 15.9], [7.3, 5.73, 15.98], [7.27, 12.29, 16.35], [7.32, 3.0, 16.47], [7.3, 9.57, 16.97], [7.32, 0.23, 17.02], [7.34, 6.83, 17.59], [5.8, 11.13, 17.41], [7.27, 4.72, 17.82], [5.85, 8.33, 17.96], [7.28, 1.89, 18.37], [5.84, 6.25, 18.34], [5.6, 12.72, 18.7], [5.85, 3.11, 17.63], [-1.45, 7.82, 7.28], [-2.9, 11.27, 7.34], [-1.45, 4.88, 7.71], [-2.91, 9.21, 7.66], [10.17, 2.77, 8.13], [8.72, 6.4, 8.12], [-2.9, 12.88, 8.54], [8.72, 4.27, 8.46], [-2.9, 10.82, 9.05], [8.72, 1.43, 8.92], [8.72, 8.1, 9.48], [-1.45, 11.77, 9.66], [8.72, 5.35, 10.03], [-1.45, 9.62, 10.11], [8.72, 3.21, 10.47], [-1.45, 6.88, 10.61], [8.72, 0.46, 11.01], [-1.45, 4.74, 11.01], [-1.45, 11.34, 11.44], [10.17, 1.99, 11.55], [-1.45, 8.57, 11.98], [-2.91, 12.27, 12.1], [-1.45, 5.83, 12.51], [-2.91, 10.12, 12.52], [10.17, 3.69, 12.93], [8.72, 7.36, 13.06], [10.17, 0.94, 13.48], [8.72, 5.22, 13.49], [-2.91, 11.8, 13.89], [8.72, 2.48, 14.0], [-2.91, 9.06, 14.44], [-1.46, 12.72, 14.56], [8.72, 6.32, 14.98], [-1.46, 10.59, 14.97], [8.73, 4.18, 15.37], [-1.47, 7.84, 15.54], [8.72, 1.42, 15.89], [-1.47, 5.72, 15.97], [-1.45, 12.29, 16.36], [10.15, 2.96, 16.44], [-1.47, 9.56, 16.98], [10.14, 0.19, 16.98], [-1.52, 6.81, 17.58], [-2.91, 11.13, 17.41], [-1.42, 4.68, 17.81], [8.72, 8.34, 18.01], [10.14, 1.82, 18.3], [8.75, 6.2, 18.62], [-2.95, 12.64, 18.81], [8.74, 3.34, 18.63], [3.24, 4.24, 31.09], [6.98, 4.32, 31.03], [9.14, 1.02, 30.6], [3.48, 6.24, 29.22], [5.13, 3.22, 29.18], [8.65, 3.42, 29.14], [-0.64, 2.13, 27.78], [5.16, 5.33, 27.32], [7.04, 2.18, 27.28], [9.22, 1.0, 24.54], [3.03, 4.51, 24.2], [7.0, 4.32, 23.79], [9.33, 2.93, 22.62], [1.32, 2.89, 22.53], [4.65, 3.18, 22.54], [7.11, 2.14, 21.08], [-0.58, 2.13, 20.68], [4.97, 5.45, 20.84], [1.43, 0.99, 31.09], [5.16, 1.07, 31.03], [2.96, 10.78, 30.6], [1.66, 2.99, 29.22], [-1.05, 12.97, 29.18], [6.84, 0.17, 29.14], [4.81, 11.89, 27.78], [3.34, 2.08, 27.32], [0.86, 11.93, 27.28], [3.05, 10.75, 24.49], [1.33, 1.12, 24.66], [5.33, 1.03, 24.14], [7.55, -0.27, 22.63], [11.22, 0.36, 22.67], [3.04, 0.4, 22.66], [0.85, 12.0, 21.2], [5.04, 11.97, 20.86], [3.16, 2.05, 20.56], [6.88, 10.74, 31.09], [-1.02, 10.83, 31.03], [1.14, 7.52, 30.6], [7.12, 12.74, 29.22], [-2.86, 9.72, 29.18], [0.66, 9.92, 29.14], [3.0, 8.64, 27.78], [-2.83, 11.83, 27.32], [-0.95, 8.68, 27.28], [1.23, 7.63, 24.47], [6.92, 10.74, 23.83], [-0.96, 10.79, 23.86], [1.42, 9.56, 22.52], [4.64, 9.63, 22.45], [-2.75, 9.3, 22.18], [-0.59, 8.82, 20.49], [3.01, 8.79, 20.45], [-2.95, 11.92, 20.98], [5.06, 7.49, 31.09], [8.79, 7.58, 31.03], [-0.67, 4.27, 30.6], [5.3, 9.49, 29.22], [6.95, 6.47, 29.18], [-1.16, 6.67, 29.14], [1.18, 5.39, 27.78], [6.98, 8.58, 27.32], [8.86, 5.43, 27.28], [-0.6, 4.51, 24.01], [5.0, 7.64, 24.41], [8.89, 7.49, 24.2], [-0.56, 7.0, 22.48], [3.11, 6.95, 22.45], [6.77, 6.91, 22.46], [8.95, 5.64, 20.95], [1.22, 5.4, 20.96], [6.71, 8.73, 20.46]], "largest_force_eV_per_A": 0.077}, "notes_on_the_results": {"warnings": ["The joined cell has rearranged, moving an atom of B in Ru₂B₃ by 1.4 Å, and another search could end elsewhere.", "In the joined cell, through much of the slab of TaTe₂, some distances between neighbours have changed by about 0.4 Å beyond any strain, so it may no longer have the structure that is named."]}, "run_times": ["structure search with the learned potential PET-MAD and D3 (272 atoms): 568 s on 16 vCPUs (Intel Xeon).", "r²SCAN+rVV10 relaxation of a slab in our DFT code, 6 runs (72 to 272 atoms): 234 to 3,828 s each on 16 vCPUs (AMD EPYC, Intel Xeon).", "r²SCAN+rVV10 single point of a slab in our DFT code, 4 runs (200 to 272 atoms): 126 to 668 s each on 60 vCPUs (AMD EPYC, Intel Xeon).", "r²SCAN+rVV10 single point of a slab in our DFT code (72 atoms): 108 s on 16 vCPUs (AMD EPYC)."]}